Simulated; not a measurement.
{"formula": "Mg2Mo3O8", "space_group": "P6_3mc", "property": "point defect", "of": {"defect": "Re on Mo's site"}, "method": {"name": "DD-RSH-CAM supercell at one k-point, with the atoms held where r²SCAN left them after a search in PBEsol, and corrected for its size", "program": "VASP 6.6.1, with our DFT code for the band gap and the permittivities, and pydefect 0.10.1 for the correction", "known_error": "Seventeen donors' levels were 0.19 eV from measured ones on average, but the six deeper than 0.1 eV were 0.4 off and the worst 1.7."}, "notes": ["Charges from +3 to −1 were calculated, in a supercell of 78 atoms whose images lie 10.0 Å apart. There, at one mean-value k-point, away from Γ, VASP relaxed 17 defect structures with PBEsol, and then, with r²SCAN, the best at each charge that the defect held. A relaxation stops, often at its first step in the second functional, once it is predicted to gain under 4 meV more in the first or 8 meV in the second, and that gain is counted. One that runs out of steps may have up to 50 meV left. The size correction (after Kumagai and Oba) uses a static permittivity of 7 to 21 by axis.", "VASP then ran DD-RSH-CAM on four of the defect's structures and on the perfect cell, with the atoms held. Those are the states that were stable in r²SCAN or might become so, with any other spin that lay lowest in PBEsol but that neither of the two could hold, and the hybrid hasn't tested any other charge. The valence-band top is the perfect cell's highest level, moved by r²SCAN's step from its k-point to the true top, and the gap of 2.3 eV is DD-RSH-CAM's by our DFT code. DD-RSH-CAM's share of exact exchange falls from 100% at short range to 14% at long range, which is the inverse of the crystal's electronic permittivity, and is half way between at 0.4 Å. Where a band edge is made of d levels whose shell isn't full, DD-RSH-CAM's gap can be far too wide: by 1 to 3 eV in the monoxides from MnO to NiO (Liu et al., 2020, J. Phys.: Condens. Matter 32, 015502). In our tests it is 0.7 eV too wide in TiO₂, whose shell is empty, and in LiCoO₂, whose cobalt has no moment, it is 6.5 eV where HSE06 gives 4.2.", "The remaining notes are on the crystal's structure and ground state.", "A real form can lie above another if it is made at high pressure or temperature. DFT can also misrank two forms, as r²SCAN puts rutile above anatase, and hcp Co above bcc."], "caution": "Some of these results are doubtful; see the notes after them.", "values": {"stable_charges": null, "transition_levels": null}, "structure": {"cell": {"a": 5.752, "c": 10.338}, "sites": [["Mg", "2b", "1/3", "2/3", 0], ["Mg", "2b", "1/3", "2/3", 0.3947], ["Mo", "6c", 0.1826, 0.8174, 0.6799], ["O", "2a", 0, 0, 0.0836], ["O", "2b", "1/3", "2/3", 0.8172], ["O", "6c", 0.1688, 0.8312, 0.2729], ["O", "6c", 0.4836, 0.5164, 0.5492]], "relaxed_in": "r²SCAN", "starting_structure": "a calculated one from the Materials Project"}, "ground_state": {"method": "r²SCAN", "program": "our DFT code", "energy_above_hull_meV_per_atom": 59, "magnetic_order": "none"}, "notes_on_the_results": {"notes": ["Its levels in DD-RSH-CAM aren't settled, since not every run finished soundly.", "Counting from the valence-band top, the study from r²SCAN's energies, in HSE06's gap of 1.9 eV, has (+3/+1) unsettled at 1.01 eV; (+1/0) at 1.01 eV; (0/−1) at 1.69 eV. That puts (+1/0) 0.89 eV and (0/−1) 0.21 eV below HSE06's conduction-band bottom. Not all of that study's levels are settled.", "These further numbers aren't settled. DD-RSH-CAM has only a state at a charge of −1, and so no level.", "The remaining notes are on the crystal's structure and ground state.", "The crystal lies 59 meV per atom above another structure of this formula, one from our own calculations in space group P6_3mc too but with its atoms arranged differently.", "At its size, the gap in r²SCAN is typically 20 to 40% too narrow, by our tests, and can be under half the real one."]}, "run_times": {"this_property": ["Our DFT code, r²SCAN DFPT permittivity and Born charges with their ground state (26 atoms, 108 k-points, further k-points of its own for the field's response): 36 s on 16 vCPUs (AMD EPYC).", "Our DFT code, RPA@r²SCAN dielectric matrix at one q-point with its ground state (26 atoms, 4 k-points, 1,236 empty bands, 150 eV screening cutoff): 38 s on 16 vCPUs (AMD EPYC).", "Our DFT code, DD-RSH-CAM single point (26 atoms, 75 k-points): 1.7 min on 16 vCPUs (AMD EPYC).", "Our DFT code, DD-RSH-CAM's screened stand-in single point with band energies (26 atoms, 75 k-points, bands at 2 k-points): 2.3 min on 16 vCPUs (AMD EPYC).", "Our DFT code, r²SCAN single point (26 atoms, 48 k-points): 7 s on 4 vCPUs (AMD EPYC).", "Our DFT code, HSE06 single point with band energies (26 atoms, 75 k-points, bands at 2 k-points): 2.0 min on 16 vCPUs (AMD EPYC).", "Our DFT code, r²SCAN single point with band energies (26 atoms, 75 k-points, bands at 4 k-points): 11 s on 4 vCPUs (AMD EPYC).", "Our DFT code, r²SCAN DFPT Γ-point phonons, permittivity and Born charges with their ground state (26 atoms, 108 k-points, further k-points of its own for the field's response): 1.9 min on 16 vCPUs (AMD EPYC).", "pydefect, finite-size charge corrections, 19 runs: 2 to 4 s each on 4 vCPUs (AMD EPYC), summing to 51 s.", "Its runs, timed or not, include those on the perfect crystal, and the semilocal search for the defect's structures."]}}